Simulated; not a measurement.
{"formula": "Ba3MgZn", "space_group": "Cmcm", "property": "orbital make-up of the electronic states", "method": {"name": "r²SCAN, with Löwdin's projections of the states", "program": "our DFT code", "known_error": "In our tests on 61 crystals, our DFT code and VASP agreed within 0.05 eV on a centre and 1 point on a share nine times in ten, but another choice of orbitals often changes a share by 10 to 60% of itself, and typically moves a centre by 0.1 eV, or by 0.3 for an early metal's d and 0.7 for a metal's p."}, "notes": ["Our DFT code projects the states on free atoms' orbitals, made orthogonal by Löwdin's method, and our own script averages over energy, so counts and shares are approximate.", "A shell's centre is the mean energy of the middle 80% of its filled states, over all its element's atoms, and its marks are the means around their 10% and 90% points. Its count includes its share of the bonds, so a formally empty shell has one too.", "In our tests against measurement (in arXiv:1505.05245 and arXiv:2007.11150), r²SCAN put the d states of Zn and Cd 1.6 to 3.2 eV too high.", "Energies are from the Fermi level, and states are counted down to −17 eV. A shell may have gaps between its marks, so its centre is a mean and needn't be a level. Weight in a distant band can pull a mark far out, and the centre too.", "Densities of states are of both spins, and are converged to about 5%, except beside narrow peaks and in dips. Those at the Fermi level are averaged over about 0.1 eV, so beside a steep edge they take in its tail.", "The rest of the states lies in shells that aren't named, such as most elements' outer s, or in no orbital, as between the atoms. Most metals' empty p shells aren't projected on, so their neighbours' counts and shares take in part of that weight.", "The empty d shell of Ba is projected on for the shares, and not for the counts.", "The d shell of Ba is wide enough to take in part of the neighbours' states, so its weight at the Fermi level can be too high.", "These states are calculated without spin–orbit coupling, which would split Ba 5p."], "structure": {"cell": {"a": 6.035, "b": 23.882, "c": 6.033}, "sites": [["Ba", "4c", 0, 0.0763, 0.25], ["Ba", "4c", 0, 0.2499, 0.25], ["Ba", "4c", 0, 0.4229, 0.25], ["Mg", "4c", 0, 0.8398, 0.25], ["Zn", "4c", 0, 0.6581, 0.25]], "relaxed_in": "r²SCAN", "starting_structure": "a calculated one from the Alexandria database"}, "values": {"filled_shells": {"Ba 5p": {"electrons_per_atom": 6.0, "centre_eV": -14.37, "lower_mark_eV": -14.6, "upper_mark_eV": -14.1}, "Zn 3d": {"electrons_per_atom": 10.0, "centre_eV": -7.04, "lower_mark_eV": -7.1, "upper_mark_eV": -7.0}}, "states_at_the_fermi_level_per_eV_per_atom": 1.01, "mean_states_per_eV_per_atom_in_ranges_from_the_fermi_level": {"−1.5 to 0 eV": 0.78, "−0.3 to 0 eV": 1.13, "0 to 0.3 eV": 0.81, "0 to 1.5 eV": 1.08}, "shares_at_the_fermi_level_percent": {"Ba 5d": 70, "the rest": 30}, "states_at_the_fermi_level_per_eV_per_atom_of_its_element": {"Ba 5d": 1.18, "Zn 3d": 0.006}}, "ground_state": {"method": "r²SCAN", "program": "our DFT code", "energy_above_hull_meV_per_atom": 52, "magnetic_order": "none"}, "notes_on_the_results": {"notes": ["Within 1.5 eV of the Fermi level the density of states, per eV and atom and averaged over about 0.1 eV, is highest (1.77) at +1.25 eV. It stays above half of that from +1.07 to +1.43 eV. Within 1.5 eV of the Fermi level it is lowest (0.16) at the lower end of that range."]}, "run_times": {"this_property": ["Our DFT code, r²SCAN single point with density of states, 2 runs (10 atoms, 6×6×6 k-mesh, 11×11×11 k-mesh for the density of states): 49 s each on 16 vCPUs (AMD EPYC).", "Of these, the runs added for the analysis of the shells (methods run: r²SCAN) used 13 vCPU-minutes.", "Of these, the runs added for the analysis of the Fermi level (methods run: r²SCAN) used 13 vCPU-minutes.", "A calculation may also rest on runs that weren't added for it."]}}